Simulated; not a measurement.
{"formula": "Na(H3PO4)(H2PO4)", "space_group": "P2_1/c", "property": "surface energy and band edges", "of": {"face": "(0 0 1)", "termination": "H (out of HO2), with O (out of PO) at 0.25 Å, H at 1.26 Å, O at 1.66 Å, P (out of PO) at 1.77 Å, 2 O (out of HO2) at 2.20 Å and HO2 at 2.49 Å beneath it as cut"}, "method": {"name": "r²SCAN on a slab, with HSE06 for the band edges that are marked so", "program": "dft", "known_error": "In our tests on ten faces, ionisation energies were on average 0.4 eV off in HSE06 and 0.8 in r²SCAN, and up to 1.1 and 1.7 too low (MgO), and seven faces' affinities 0.3 and 0.4 eV off on average, and up to 0.9 and 1.2; the surface energy is untested."}, "notes": ["The band edges are the crystal's own, and leave out the face's states in the gap.", "The cut isn't flat, but goes round some atoms.", "The cut breaks 6.1 Na–O (2.39 to 2.57 Å) bonds per nm², besides 6.1 H···O (1.56 to 1.58 Å) hydrogen bonds, for the two new faces together.", "The slab is bare and stoichiometric. A learned potential (PET-OMat) chose its cut and starting positions, from which r²SCAN relaxed it, with its middle held. A reconstruction may have been missed.", "The remaining notes are on the crystal's structure and ground state.", "The gap in r²SCAN is typically 20 to 30% too narrow, by our tests."], "caution": "Some of these results are doubtful; see the notes after them.", "values": {"surface_energy_J_per_m2": 0.3, "ionisation_energy_eV": 7.46, "electron_affinity_eV": 1.05, "ionisation_energy_hse06_eV": 8.3, "electron_affinity_hse06_eV": 0.74, "gap_at_face_eV": 6.15, "filled_surface_states_above_valence_top_eV": 0.25, "tensile_surface_stress_averaged_over_directions_N_per_m": -0.1, "outer_atoms_move_out_from_slab_middle_A": {"H": 0.06}}, "structure": {"cell": {"a": 8.479, "b": 7.79, "c": 10.399, "beta": 90.66}, "sites": [["Na", "4e", 0.2209, 0.0878, 0.1635], ["H", "4e", 0.0411, 0.598, 0.8998], ["H", "4e", 0.1697, 0.7073, 0.1904], ["H", "4e", 0.1915, 0.0377, 0.8595], ["H", "4e", 0.4366, 0.1546, 0.5206], ["H", "4e", 0.4745, 0.6683, 0.6655], ["P", "4e", 0.0392, 0.2413, 0.43], ["P", "4e", 0.4143, 0.5068, 0.1921], ["O", "4e", 0.0034, 0.2138, 0.5758], ["O", "4e", 0.106, 0.0859, 0.3658], ["O", "4e", 0.1136, 0.696, 0.6422], ["O", "4e", 0.1505, 0.1014, 0.9403], ["O", "4e", 0.259, 0.5561, 0.2533], ["O", "4e", 0.3842, 0.1576, 0.6074], ["O", "4e", 0.463, 0.547, 0.7008], ["O", "4e", 0.4864, 0.65, 0.1145]], "relaxed_in": "r²SCAN", "starting_structure": "a measured one, of the deuterated compound, from the Crystallography Open Database", "slab": {"atoms": 128, "thickness_A": 20.8, "surface_cell": {"a": 7.79, "b": 8.48, "gamma": 90.0}}}, "ground_state": {"method": "r²SCAN", "program": "dft", "energy_above_hull_meV_per_atom": 0, "magnetic_order": "none"}, "notes_on_the_results": {"notes": ["Relaxing moves H atoms by up to 1.4 Å, so the values are of a face that has rearranged, and may no longer end as it was cut.", "The gap is wider than any in our tests, so the band edges may be off by more than in those."]}, "run_times": {"this_property": ["The learned potential PET-OMat, first guess at the structure, which DFT may not use (64 atoms): 15 s on 4 vCPUs (Intel Xeon).", "The learned potential PET-OMat, screening and relaxations of candidate slabs, 4 runs: from 8.6 min (at most 128 atoms, 1 face) to 29 min (at most 200 atoms, 6 faces) on 16 vCPUs (AMD EPYC), summing to 77 min.", "r²SCAN relaxation in a fixed cell, 6 runs (cell with vacuum): from 41 s (64 atoms, 6 k-points, 10 steps) to 2.8 min (192 atoms, 6 k-points, 9 steps) on 16 vCPUs, summing to 9.1 min.", "r²SCAN single point, 13 runs: from 8 s (64 atoms, 18 k-points) to 2.4 min (192 atoms, 6 k-points, cell with vacuum) on 16 vCPUs, summing to 10 min.", "r²SCAN single point with band energies, 4 runs: from 7 s (64 atoms, 12 k-points, bands at 1 k-point) to 5.0 min (320 atoms, 6 k-points, bands at 10 k-points, cell with vacuum) on 16 vCPUs, summing to 7.6 min.", "r²SCAN single point with band energies (64 atoms, 8 k-points, bands at 1 k-point): 37 s on 4 vCPUs (Intel Xeon).", "HSE06 single point, 4 runs: from 20 s (64 atoms, 8 k-points) to 2.9 min (192 atoms, 2 k-points, cell with vacuum) on 16 vCPUs, summing to 6.0 min.", "Together these used 29 vCPU-hours.", "These runs were for 3 cuts of its faces together."]}}